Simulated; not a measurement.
{"formula": "Hf2Zn2Sn", "space_group": "Cmmm", "property": "orbital make-up of the electronic states", "method": {"name": "r²SCAN, with Löwdin's projections of the states", "program": "our DFT code", "known_error": "In our tests on 61 crystals, our DFT code and VASP agreed within 0.05 eV on a centre and 1 point on a share nine times in ten, but another choice of orbitals often changes a share by 10 to 60% of itself, and typically moves a centre by 0.1 eV, or by 0.3 for an early metal's d and 0.7 for a metal's p."}, "notes": ["Our DFT code projects the states on free atoms' orbitals, made orthogonal by Löwdin's method, and our own script averages over energy, so counts and shares are approximate.", "A shell's centre is the mean energy of the middle 80% of its filled states, over all its element's atoms, and its marks are the means around their 10% and 90% points. Its count includes its share of the bonds, so a formally empty shell has one too.", "In our tests against measurement (in arXiv:1505.05245 and arXiv:2007.11150), r²SCAN put the d states of Zn and Cd 1.6 to 3.2 eV too high.", "Energies are from the Fermi level, and states are counted down to −17 eV. A shell may have gaps between its marks, so its centre is a mean and needn't be a level. Weight in a distant band can pull a mark far out, and the centre too.", "Densities of states are of both spins, and are converged to about 5%, except beside narrow peaks and in dips. Those at the Fermi level are averaged over about 0.1 eV, so beside a steep edge they take in its tail.", "The rest of the states lies in shells that aren't named, such as most elements' outer s, or in no orbital, as between the atoms. Most metals' empty p shells aren't projected on, so their neighbours' counts and shares take in part of that weight.", "These states are calculated without spin–orbit coupling, which would split Hf 5d and Sn 5p."], "values": {"filled_shells": {"Hf 5d": {"electrons_per_atom": 3.5, "centre_eV": -2.29, "lower_mark_eV": -6.4, "upper_mark_eV": -0.5}, "Zn 3d": {"electrons_per_atom": 9.9, "centre_eV": -7.75, "lower_mark_eV": -8.2, "upper_mark_eV": -7.3}, "Sn 5s": {"electrons_per_atom": 1.3, "centre_eV": -8.53, "lower_mark_eV": -10.5, "upper_mark_eV": -4.2}, "Sn 5p": {"electrons_per_atom": 3.1, "centre_eV": -3.77, "lower_mark_eV": -7.3, "upper_mark_eV": -1.5}}, "states_at_the_fermi_level_per_eV_per_atom": 0.45, "mean_states_per_eV_per_atom_in_ranges_from_the_fermi_level": {"−1.5 to 0 eV": 0.55, "−0.3 to 0 eV": 0.33, "0 to 0.3 eV": 0.5, "0 to 1.5 eV": 0.51}, "shares_at_the_fermi_level_percent": {"Hf 5d": 72, "Sn 5p": 5, "Zn 3d": 2, "Sn 5s": 1, "the rest": 21}, "states_at_the_fermi_level_per_eV_per_atom_of_its_element": {"Hf 5d": 0.81, "Zn 3d": 0.018, "Sn 5s": 0.023, "Sn 5p": 0.11}}, "structure": {"cell": {"a": 4.272, "b": 13.366, "c": 3.212}, "sites": [["Hf", "4i", 0, 0.1213, 0], ["Zn", "4j", 0, 0.2966, 0.5], ["Sn", "2c", 0.5, 0, 0.5]], "relaxed_in": "r²SCAN", "starting_structure": "a calculated one from the Alexandria database"}, "ground_state": {"method": "r²SCAN", "program": "our DFT code", "energy_above_hull_meV_per_atom": 55, "magnetic_order": "none"}, "notes_on_the_results": {"notes": ["Within 1.5 eV of the Fermi level the density of states, per eV and atom and averaged over about 0.1 eV, is highest (0.89) at −1.10 eV. It stays above half of that from −1.73 to −0.58 eV, which reaches beyond those 1.5 eV. Within 1.5 eV of the Fermi level it is lowest (0.27) at −0.30 eV."]}, "run_times": {"this_property": ["Our DFT code, r²SCAN single point with density of states (5 atoms, 891 k-points, 5,120-point k-mesh for the density of states): 22 s on 16 vCPUs (AMD EPYC)."]}}